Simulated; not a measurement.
{"formula": "TiSnO4", "space_group": "I4_1md", "property": "point defect", "of": {"defect": "F on O's site", "site": ["O", "8b", 0, 0.1965, 0.2363]}, "method": {"name": "r²SCAN supercell at one k-point, searched from several starting structures in PBEsol, relaxed in VASP, given its energies by single points in our DFT code, corrected for its size, and set against HSE06's band edges", "program": "VASP 6.6.1 for the supercells' structures, with our DFT code for their energies, our DFT code for the band edges and the permittivity, and pydefect 0.10.1 for the correction", "known_error": "Twenty donors' levels were 0.15 eV from measured ones on average, but the seven deeper than 0.1 eV were 0.4 off and the worst 1.4; formation energies were 0.5 eV off for Schottky and Frenkel pairs, nearly all in halides, and a like calculation of neutral oxygen vacancies was 0.8 eV off. All those tests but the oxygen vacancies' had VASP's energies for the supercells, and not our DFT code's. The cells weren't relaxed again in our DFT code, which would usually change the energies only slightly. A capture's relaxation and emission peak are more sensitive to that."}, "notes": ["Charges from +1 to −1 were calculated, in a supercell of 96 atoms whose images lie 11.2 Å apart. There, at one mean-value k-point, away from Γ, VASP relaxed eleven defect structures with PBEsol, and then, with r²SCAN, the best at each charge that the defect held. A relaxation stops, often at its first step in the second functional, once it is predicted to gain under 4 meV more in the first or 8 meV in the second, and that gain is counted. One that runs out of steps may have up to 50 meV left. The size correction (after Kumagai and Oba) uses a static permittivity of 26 to 137 by axis. Of two sites it is on the one that is lowest at a charge of +1, by 0.16 eV in PBEsol. Its other charges were started only there, and on another site its levels may differ.", "Only the nearest neighbours are listed, so longer bonds may be left out. In such a compound of Ti, HSE06's gap may be too wide as well as too narrow, and the levels' depths err with it. The edges' error also passes into the formation energies of charged states, and of those with a shallow or localised carrier.", "The remaining notes are on the crystal's structure and ground state.", "The gap in r²SCAN is typically 20 to 30% too narrow, by our tests."], "caution": "Some of these results are doubtful; see the notes after them.", "values": {"host_band_gap_eV": 3.44, "stable_charges": [1, 0], "further_charges_may_be_stable": true, "transition_levels": [{"charges": "+1/0", "above_valence_band_eV": 3.14, "below_conduction_band_eV": 0.3, "kind": "electron localised at the defect"}], "formation_energy_with_fermi_level_at_valence_band_top_eV": {"+1": -2.77, "0": 0.37}, "formation_energy_with_fermi_level_in_mid_gap_eV": -1.05, "growth_for_these_energies": {"favours_the_defect": "most", "chemical_potentials_from_elements_at_0_K_eV": {"F": -3.56, "O": -2.76}, "in_equilibrium_with": ["the phases into which the crystal would decompose, in its place", "solid SnO₂ from the Materials Project", "solid TiO₂ from the Materials Project", "solid Sn₄OF₆ from the Materials Project", "solid TiSn₆F₁₆ from the Materials Project"]}, "unpaired_electrons": {"+1": 0, "0": 1}, "capture_of_a_carrier": {"charge_before": 0, "captures": "hole", "zero_phonon_line_eV": 3.14, "relaxation_energy_eV": 0.83, "mean_phonon_energy_meV": 78, "huang_rhys_factor": 10.7, "classical_barrier_to_nonradiative_capture_eV": 1.6, "emission_peak_if_radiative_eV": 2.31, "emission_width_at_300_K_eV": 0.63}}, "structure": {"cell": {"a": 6.618, "c": 6.177}, "sites": [["Ti", "4a", 0, 0, 0], ["Sn", "4a", 0, 0, 0.4978], ["O", "8b", 0, 0.1932, 0.7589], ["O", "8b", 0, 0.1965, 0.2363]], "relaxed_in": "r²SCAN", "starting_structure": "a calculated one from the Alexandria database"}, "ground_state": {"method": "r²SCAN", "program": "our DFT code", "energy_above_hull_meV_per_atom": 49, "magnetic_order": "none"}, "notes_on_the_results": {"notes": ["Aligned by the mean electrostatic potential, HSE06's valence-band top lies 0.75 eV below r²SCAN's, and its conduction-band bottom 0.50 eV above r²SCAN's, whose gap is 2.18 eV with the supercell's settings. These values leave out spin–orbit coupling, which hardly changes the ground state's gap. Unless it is said below, a deep level stays put while those edges move, so its depth changes by that edge's shift.", "The formation energies and levels are from single points in our DFT code with r²SCAN, at the same k-point, on the structures that VASP relaxed: the perfect cell's and the defect's at a charge of +1, and also as the trapped electron distorts it. The elements' energies are our DFT code's too, as the chemical potentials are. The structures, the spins, the orbitals that decide which states count and the relaxation that follows a capture are VASP's. So are r²SCAN's own gap and band edges above, and the energy by which the perfect crystal traps a carrier, which therefore compares only roughly with the energies here.", "At the level (+1/0) the electron is localised on a single Ti (one with 1 F and 5 O neighbours). Its energy is taken from the orbital that it fills, in the distorted cell with that orbital empty, since r²SCAN would spread it out, and moves with the conduction-band bottom from r²SCAN to HSE06. It isn't known whether the defect can turn negative, since no starting structure put a second electron into the first one's distortion.", "At a charge of +1, it has 1 Sn at 2.14 Å, 2 Ti at 2.15 to 2.20 Å and 1 O at 2.56 Å, where O had 2 Ti at 1.95 to 2.01 Å, 1 Sn at 2.07 Å and 1 O at 2.60 Å. At a charge of 0 the defect has the localised electron. 86% of its orbital is on one Ti. The Ti's 5 bonds to O, of 1.84 to 1.99 Å, lengthen by between 0.03 and 0.14 Å, and its bond to F, of 2.15 Å, shortens by 0.03 Å.", "These energies put the crystal 49 meV per atom above its competing phases of other formulas, so it is taken as level with them, which narrows the chemical potentials' range or fixes them.", "At a charge of 0 the defect can capture a hole from the valence-band top, which frees 3.14 eV. The atoms then move, by 1.6 amu^½ Å in mass-weighted distance, and give 0.83 eV to phonons, so the emission peaks at 2.31 eV. Of that relaxation, 0.31 eV is the correction for the cell's size, mostly for the ions' polarisation beyond it. The motion and its forces are only those within the cell. By the forces that set off that motion, the phonons' mean energy is 78 meV, and so the Huang–Rhys factor is 11. That makes the band 0.60 eV wide at half its height in the cold, and 0.63 eV at 300 K. The two states' parabolas cross 1.6 eV up, which is the classical barrier to capture without light. Any error in HSE06's gap passes into these energies. Stiff modes rule the phonons' mean energy, so the Huang–Rhys factor is a lower bound. The hole is taken from its band's edge, though by this method it first traps itself in this crystal, by 0.21 eV, which would lower the zero-phonon line by as much. In our tests in GaN, this method's emission peaks were 0.15 to 0.9 eV too low.", "At a charge of −1 the extra electrons spread widely from each of the search's usual starting structures that settled in PBEsol, whose conduction band lies too low. So four distorted starting structures were relaxed again at a k-point where that band lies 0.08 eV higher. None gave a settled structure with those electrons localised in the gap. A DX centre isn't ruled out.", "F₂ and O₂ are taken as no richer than at 1000 K and 1 bar, and all else is at 0 K. With the Fermi level less than 2.77 eV above the valence-band top its energy is below zero, so it would form until it had pushed the Fermi level back.", "The remaining notes are on the crystal's structure and ground state.", "Another structure of this formula, one from the Materials Project in space group Cmmm, lies 24 meV per atom below the crystal."]}, "run_times": {"this_property": ["Our DFT code, r²SCAN single point, 4 runs: from 8 s (12 atoms, 4×4×4 k-mesh) to 49 s (96 atoms, 1 k-point) on 4 vCPUs, summing to 2.5 min.", "Our DFT code, HSE06 single point (12 atoms, 4×4×4 k-mesh): 14 s on 16 vCPUs (AMD EPYC).", "Our DFT code, r²SCAN single point with band energies, 2 runs (12 atoms, 5×5×5 k-mesh): 9 s (bands at 4 k-points) and 31 s (bands at 18 k-points) on 4 vCPUs.", "Our DFT code, r²SCAN DFPT Γ-point phonons, permittivity and Born charges with their ground state (12 atoms, 5×5×5 k-mesh, further k-points of its own for the field's response): 26 s on 16 vCPUs (AMD EPYC).", "Our DFT code, r²SCAN DFPT Γ-point phonons with their ground state (12 atoms, 8×8×8 k-mesh): 53 s on 16 vCPUs (AMD EPYC).", "pydefect, finite-size charge corrections, 17 runs: 2 to 4 s each on 4 vCPUs, summing to 40 s.", "Its runs, timed or not, include those on the perfect crystal, and any on an element, but not those behind its hull of competing phases."]}}